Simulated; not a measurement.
{"formula": "ZnMn2Cl6", "space_group": "C2/c", "property": "electric field gradients and quadrupole couplings", "method": {"name": "r²SCAN+U+rVV10 (U = 1.7 eV on Mn)", "program": "dft", "known_error": "In our tests on 74 crystals, none a known magnet or with a U, 83 quadrupole couplings lay typically 10% from the measured ones, but small ones can be far off, and in four salts with nearly degenerate d orbitals Fe's Mössbauer splittings were mostly 1.6 to 3 times too large."}, "notes": ["The gradients are for atoms at rest. Vzz is the tensor's principal value of largest size. A coupling is the size of eQVzz/h, for the isotope's tabulated quadrupole moment Q (Stone, IAEA, INDC(NDS)-0833, 2021). A site's number counts its element's sites in the structure's order.", "The gradients are those of the magnetic state, whose order, uneven filling of the orbitals or slight distortion can give a site a gradient or an asymmetry that the structure's symmetry forbids. Where it makes a site's atoms differ, the largest is given. An NQR line leaves out the hyperfine field of that order, which would split it.", "The remaining notes are on the crystal's structure and ground state.", "In our tests on five chlorides and bromides, the gap in r²SCAN with a U was up to 1.5 eV too narrow.", "r²SCAN+U+rVV10 can choose the wrong magnetic order, or give one to a crystal that really has none."], "caution": "Some of these results are doubtful; see the notes after them.", "values": {"sites": {"Zn": {"Vzz_1e21_V_per_m2": -0.28, "asymmetry": 0.14, "isotope": "67Zn", "quadrupole_coupling_size_MHz": 0.838, "highest_NQR_line_MHz": 0.25}, "Mn": {"Vzz_1e21_V_per_m2": 4.22, "asymmetry": 0.58, "isotope": "55Mn", "quadrupole_coupling_size_MHz": 33.7, "highest_NQR_line_MHz": 9.55}, "Cl1": {"Vzz_1e21_V_per_m2": 11.5, "asymmetry": 0.74, "Vzz_axis": "at 22° to its shortest bond (to Zn)", "isotope": "35Cl", "quadrupole_coupling_size_MHz": 22.7, "highest_NQR_line_MHz": 12.3}, "Cl2": {"Vzz_1e21_V_per_m2": 11.6, "asymmetry": 0.74, "Vzz_axis": "at 19° to its shortest bond (to Zn)", "isotope": "35Cl", "quadrupole_coupling_size_MHz": 23.0, "highest_NQR_line_MHz": 12.5}, "Cl3": {"Vzz_1e21_V_per_m2": 4.98, "asymmetry": 0.95, "Vzz_axis": "along c (towards a neighbouring Mn)", "isotope": "35Cl", "quadrupole_coupling_size_MHz": 9.83, "highest_NQR_line_MHz": 5.6}}}, "structure": {"cell": {"a": 11.613, "b": 15.383, "c": 5.22, "beta": 118.17}, "sites": [["Zn", "4e", 0, 0.1679, 0.25], ["Mn", "8f", 0.1418, 0.4022, 0.159], ["Cl", "8f", 0.1274, 0.0788, 0.6261], ["Cl", "8f", 0.1285, 0.2467, 0.1199], ["Cl", "8f", 0.114, 0.422, 0.621]], "relaxed_in": "r²SCAN+U+rVV10 (U = 1.7 eV on Mn)", "starting_structure": "a calculated one from the Alexandria database"}, "ground_state": {"method": "r²SCAN+U+rVV10", "program": "dft", "energy_above_hull_meV_per_atom": 48, "magnetic_order": "antiferromagnetic"}, "notes_on_the_results": {"notes": ["By Löwdin's projections, Cl1's p orbital along the axis of Vzz holds 1.79 electrons, and the two across it 1.93 each on average; Cl2's p orbital along the axis of Vzz holds 1.79 electrons, and the two across it 1.93 each on average; Cl3's p orbital along the axis of Vzz holds 1.85 electrons, and the two across it 1.90 each on average. These counts move charge from anions to cations, so they compare only between sites with like neighbours, and to about 0.03 electron. In our tests an imbalance of under 0.2 electron followed the gradient poorly.", "Where the asymmetry is near 1, Vzz's sign and axis say little.", "The remaining notes are on the crystal's structure and ground state.", "The crystal's relaxation moved far from the starting structure."]}, "run_times": {"this_property": ["r²SCAN+U+rVV10 single point with electric field gradients (36 atoms, 48 k-points, spin-polarised): 2.0 min on 16 vCPUs (Intel Xeon).", "r²SCAN+U+rVV10 single point (36 atoms, 48 k-points, spin-polarised): 2.3 min on 16 vCPUs (Intel Xeon).", "Together these used 68 vCPU-minutes."]}}